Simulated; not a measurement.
{"formula": "MnCu4Ga", "space_group": "Cmmm", "property": "Bader charges", "method": {"name": "r²SCAN, with Bader's analysis of the density", "program": "our DFT code", "known_error": "In our tests on over 100 crystals, our DFT code's and VASP's mean charges of an element differed by 0.01 e in the median, and by about 0.3 e at most, in perchlorates, where our DFT code's match a calculation with all the electrons."}, "notes": ["Sites are numbered by element in the order of the structure's list, and are given only where an element's atoms differ by 0.05 e or more.", "A Bader charge is not an oxidation state: in a salt it's usually smaller, and in an alloy it also counts how the atoms share the space.", "Our own script averages the atoms' charges, and gives any maximum of the density on a bond between two like atoms of a non-metal or metalloid to those atoms.", "Electrons between the atoms, as in an electride, count as an atom's unless the density has a maximum there.", "The remaining notes are on the crystal's structure and ground state.", "r²SCAN can give a metal moments that are too large, or that the real one lacks, and can choose the wrong order."], "structure": {"cell": {"a": 4.244, "b": 8.289, "c": 4.234}, "sites": [["Mn", "2a", 0, 0, 0], ["Cu", "4i", 0, 0.3307, 0], ["Cu", "4j", 0, 0.1707, 0.5], ["Ga", "2c", 0.5, 0, 0.5]], "relaxed_in": "r²SCAN", "starting_structure": "a calculated one from the Alexandria database"}, "values": {"mean_charges_e": {"Mn": 0.66, "Cu": -0.21, "Ga": 0.18}, "charges_of_unlike_sites_e": {"Cu1": -0.24, "Cu2": -0.18}, "mean_basin_volumes_Å3": {"Mn": 11.2, "Cu": 12.5, "Ga": 13.2}}, "ground_state": {"method": "r²SCAN", "program": "our DFT code", "energy_above_hull_meV_per_atom": 40, "magnetic_order": "ferromagnetic"}, "run_times": {"this_property": ["Our DFT code, r²SCAN single point with Bader charges (6 atoms, 1,152 k-points, spin-polarised): 92 s on 4 vCPUs (AMD EPYC)."]}}